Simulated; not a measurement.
{"formula": "LaSc4", "space_group": "I4/m", "property": "a calculation that gave no result", "of": {"calculation": "magnetocrystalline anisotropy", "settings": {"functional": "r2SCAN", "self-consistent": false}}, "method": {"name": "magnetocrystalline anisotropy, for the crystal as relaxed in r²SCAN", "program": "dft"}, "caution": "The crystal's structure or ground state is in some doubt; see the notes after the results.", "structure": {"cell": {"a": 7.385, "c": 4.963}, "sites": [["La", "2a", 0, 0, 0], ["Sc", "8h", 0.1977, 0.4054, 0]], "relaxed_in": "r²SCAN", "starting_structure": "a calculated one from the Alexandria database"}, "ground_state": {"method": "r²SCAN", "program": "dft", "energy_above_hull_meV_per_atom": 117, "magnetic_order": "antiferromagnetic", "kind_of_order_is_decided_in_this_method": false}, "notes_on_the_results": {"notes": ["The anisotropy is not settled, since the spins' response to spin–orbit coupling could not be solved.", "The remaining notes are on the crystal's structure and ground state.", "The magnetic order is undecided, since the lowest states are too close to rank with confidence. DFT often gives a metal weak moments that the real one lacks, so this one's may not be real."]}, "run_times": {"this_calculation": ["r²SCAN single point with force-theorem magnetic anisotropy, stopped by an error (10 atoms, 200 k-points, spin-polarised): 61 s on 16 vCPUs (Intel Xeon)."]}}